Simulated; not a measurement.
{"step": "MoO2Cl2* → MoO2Cl* + Cl*", "covered_by": "Si*, 21 in the cell, or 16.9 a nm²", "face": "tetragonal MoSi₂(112)", "about": "Part of a network of reactions for the thermal atomic layer deposition of MoSi2 on itself. The slab was cut from the crystal at rev-vdW-DF2's lattice (a = 3.215, c = 7.867 Å), and is 8.3 Å thick, with its lowest 57% of atoms held and Si outermost. In rev-vdW-DF2 it had the lowest surface energy of 19 endings of 9 low-index faces that aren't polar, each in its smallest cell, at chemical potentials midway between those of the film's equilibria with its two neighbouring solids. In rev-vdW-DF2's tests of this slab with Cl, CO and an adatom, a finer k-mesh than the energies' moved an energy of adsorption by up to 0.02 eV (1.8%), a wider cell (where the site was the same) by 0.03 eV (2.3%), and more held layers by 0.09 eV (7.4%), where the percentages are of those energies' mean size. Its outer atoms shift off their symmetric places, in patterns that lie within 0.02 eV a cell of one another. The film is taken to be this form of the crystal, though it may grow in another, or be amorphous.", "method": "Plane-wave PAW DFT in our DFT code. rev-vdW-DF2 made the structures and vibrations, from starts that learned potentials proposed, and r²SCAN+rVV10, optB88-vdW and RPBE are single points on those structures. optB88-vdW is close kin to rev-vdW-DF2, so their agreement shows little. RPBE has no dispersion, so it binds large fragments too weakly, to the slab and to each other. A star marks what is adsorbed. Energies are electronic, with no zero-point energy unless they say so. PET-MAD ran with D3 dispersion. The slab is Mo24Si60, with its lowest 48 atoms held, in a cell of 1.24 nm² by 27.5 Å, with a dipole correction. Its k-mesh is 2×2 shifted for structures and 3×3 for energies, which are extrapolated from a Gaussian smearing of 0.2 eV. Each energy had a search for lower electronic states. rev-vdW-DF2's also tested for a magnet, and the other methods have spin only where it found one. In a bond or a structure the slab's atoms are marked (s) and the layer's (l), and z is from the slab's highest atom under the layer alone. Atoms count as bonded within 1.22 times the sum of their covalent radii plus 0.1 Å, and hollows of different stacking aren't told apart. Wavenumbers are with the slab held still, so by the reduced mass the stretch of a bond to one of its atoms is too low, by up to about half where that atom is much the lighter. The layer is held still too, so the stretch of a heavy atom's bond to one of its light atoms can be several times too low. The layer serves as the surface. Its atoms stay near their places in the lowest arrangement found in which all touch the slab, and none of the slab's moves by over about 1.8 Å. Each energy is taken against that layer alone. Whatever the equation names is added to the whole layer. Whether such a layer would form, or last at a process's temperature, isn't tested here. Each reactant and product is at its lowest found, in a cell of its own with the whole layer.", "the_layer_alone_in_rev-vdW-DF2": {"copies_by_their_bonds": {"Si to 1 Si": 10, "Si to 1 Mo and 2 Si": 5, "Si to 1 Mo and 3 Si": 2, "no bond to the slab": 2, "Si to 1 Mo and 1 Si": 1, "Si to 1 Mo and 4 Si": 1}, "contacts_of_bonding_length_between_copies": {"Si–Si": 33}, "it_rebuilds_the_face": "It moves atoms of the slab by up to about 1.6 Å."}, "search": "The learned potential PET-MAD began 18 scans and 40 guesses with the bonds half made, and refined the lowest. DFT tried 3 of its lowest paths, and a lower one may exist. Moves between sites are taken to be faster than the step.", "known_errors": ["Against 15 barriers of small molecules on Ru, Rh, Ir and NiAl, derived from measurements (three are those of functionals that match molecular beams, one of them RPBE), the mean absolute error was 0.41 eV (46% of the mean size) in rev-vdW-DF2, 0.50 (55%) in r²SCAN+rVV10, 0.35 (39%) in optB88-vdW and 0.16 (18%) in RPBE. On average rev-vdW-DF2 put the 7 from the gas 0.56 eV (77%) too low, the 5 splittings on the surface 0.29 eV (31%) too low and the 3 recombinations 0.28 eV (22%) too high. In rev-vdW-DF2, 29 differences between them of over 0.2 eV (0.87 on average) were 58% off, and 86% had the right sign. So rev-vdW-DF2 missed our pass mark (0.2 eV and 25%, with differences under 50% off and 85% right in sign). RPBE met it. Trends between faces are barely tested. No measured case had a halogen, a precursor or a large ligand, or was on Mo or a silicide.", "In all 26 whole reactions that were checked against tabulated enthalpies (of metal halides, carbonyls and RuO₄), all four methods put the way from the gaseous precursor to the film too far uphill, by a mean 1.6 to 1.9 eV a molecule (47% to 57% of the mean size). Their spread doesn't show this error, and how it's shared among the steps is unknown.", "That check is of clean faces. Among spectators only two values were checked, water's binding among O on Ru and CO's barrier to burning among O on Rh (with 0.44 of a layer, against the measured 0.5), and the mean absolute error was 0.18 eV (20% of the mean size) in rev-vdW-DF2, 0.33 (37%) in r²SCAN+rVV10, 0.18 (21%) in optB88-vdW and 0.27 (30%) in RPBE. These are too few for a pass.", "A lower arrangement may exist. A fragment that is no step's reactant has seldom had such a start.", "Of 161 random states and tops on covered faces, a search twice as long from another seed found one lower by over 0.1 eV for 29 (18%), by 1.12 eV at most, and only a higher one for 25. It found one for 1 of the 2 that had none.", "In 14 random cases with no spin in the narrower cells, VASP's r²SCAN+rVV10 gave the saddles' heights over their two ends within 0.008 eV of this program's on average (1.0% of their mean size), and 0.04 eV at worst."], "outcome": "The top is a saddle that was converged on DFT's forces, with a negative curvature along its mode. DFT relaxations from its two sides gave the structures before and after it. Those could stop at 0.05 eV/Å, so either may be a shelf and no true minimum.", "top_above_the_reactants_eV": {"covered": {"rev-vdW-DF2": 0.32, "r²SCAN+rVV10": 0.29, "optB88-vdW": 0.33, "RPBE": 0.28, "range": "0.05 eV, 16% of their mean size (0.04 eV without RPBE)"}, "clean": {"rev-vdW-DF2": 0.19, "r²SCAN+rVV10": -0.02, "optB88-vdW": 0.22, "RPBE": 0.19}}, "top_above_the_free_molecule_eV": {"covered": {"rev-vdW-DF2": -1.97, "r²SCAN+rVV10": -2.42, "optB88-vdW": -2.16, "RPBE": -0.68, "range": "1.74 eV, 96% of their mean size (0.45 eV without RPBE)", "signs": "agree"}, "clean": {"rev-vdW-DF2": -2.78, "r²SCAN+rVV10": -3.27, "optB88-vdW": -2.8, "RPBE": -1.2}}, "rise_of_the_top_from_the_clean_face_eV": {"rev-vdW-DF2": 0.8, "r²SCAN+rVV10": 0.84, "optB88-vdW": 0.64, "RPBE": 0.52, "range": "0.32 eV, 46% of their mean size (0.20 eV without RPBE)", "signs": "agree"}, "rates": {"about": "By transition-state theory, at kT/h over the highest in free energy of the top and the two sides, with no tunnelling, diffusion or count of equivalent paths. Where two fragments meet, a constant is per site, and is to be multiplied by both coverages. The adsorbate's atoms vibrate harmonically on a rigid slab, with imaginary modes and those under 50 cm⁻¹ raised to that, which understates the entropy of what is loosely bound. They leave out the layer's own vibrations and the entropy of its arrangements. The products apart have no energy here, so no rise to them is counted.", "°C": [200, 300, 400], "forward": {"rev-vdW-DF2_zero_point_change_to_the_top_eV": -0.01, "rev-vdW-DF2_prefactor_over_the_top_at_300_°C_per_s": "2.5e+12", "log10_rate_constant_per_s": {"rev-vdW-DF2": [9.1, 9.7, 10.1], "r²SCAN+rVV10": [9.4, 9.9, 10.3], "optB88-vdW": [9.0, 9.6, 10.1], "RPBE": [9.5, 10.0, 10.4], "range": [0.5, 0.4, 0.3], "range_without_RPBE": [0.4, 0.3, 0.2]}}, "from_the_gas": {"about": "Of an ideal gas that is trapped at every collision, and then either leaves or takes this step, on 15 sites a nm².", "collisions_per_site_and_s_at_10_Pa": [5700.0, 5200.0, 4800.0], "log10_chance_per_collision": {"rev-vdW-DF2": [0.0, 0.0, 0.0], "r²SCAN+rVV10": [0.0, 0.0, 0.0], "optB88-vdW": [0.0, 0.0, 0.0], "RPBE": [0.0, -0.1, -0.3], "range": [0.0, 0.1, 0.3], "range_without_RPBE": [0.0, 0.0, 0.0]}}}, "in_rev-vdW-DF2": {"apart": {"MoO2Cl2*": "Mo to 1 Si; O to 1 Si", "Cl*": "Cl to 1 Si"}, "along_the_path": {"before": {"eV_against_the_top_on_the_structures_mesh": -0.32, "parting_Mo1–Cl3_Å": 2.37, "bonded": "Mo to 1 Si; O to 1 Si"}, "top": {"eV_against_the_top_on_the_structures_mesh": 0.0, "parting_Mo1–Cl3_Å": 3.08, "bonded": "Mo to 1 Si; Cl to 1 Si; O to 1 Si"}, "after": {"eV_against_the_top_on_the_structures_mesh": -0.13, "parting_Mo1–Cl3_Å": 4.15, "bonded": "Mo to 1 Si; Cl to 1 Si; O to 1 Si"}}, "at_the_top": {"bonds_to_the_slab_Å": {"Mo1–Si(l)": [2.55], "Cl3–Si(l)": [2.32], "O5–Si(l)": [1.65]}, "own_bonds_Å": {"Mo1–Cl2": 2.33, "Mo1–O4": 1.67, "Mo1–O5": 1.91}, "bader_charge_e": -1.58, "bader_charges_e": {"Mo1": 1.75, "Cl2": -0.57, "Cl3": -0.68, "O4": -0.72, "O5": -1.36}, "work_function_eV": {"the_layer_alone": 4.61, "with_it": 5.16}, "moment_of_the_cell_μB": 0.95, "wavenumbers_cm-1": "68i 53 70 90 97 117 133 177 195 201 251 328 430 761 999", "structure_Å": "Mo1 0.00 0.00 4.05; Cl2 0.15 2.32 4.21; Cl3 3.06 0.30 4.25; O4 -1.17 -0.45 5.15; O5 0.81 -1.55 3.27; Si(l) -1.41 0.07 1.92; Si(l) 4.17 1.24 2.45; Si(l) 1.62 -1.86 1.87"}}, "doubts": ["Some of these results are doubtful; see the notes after them."], "notes_on_the_results": {"doubts": ["MoO2Cl2* moves distant atoms of the slab or the layer by up to 1.16 Å, so its energy may include a change of the face itself.", "In rev-vdW-DF2 1 of 5 starts of MoO2Cl2* on the clean face didn't stay as they were. The lowest of those became MoOCl2* + O*, 0.07 eV below the given state, which may be short-lived.", "Cl* moves distant atoms of the slab or the layer by up to 0.56 Å, so its energy may include a change of the face itself.", "The top moves distant atoms of the slab or the layer by up to 1.1 Å, so its energy may include a change of the face itself.", "The top is taken against the reactant's rearranged layer too."]}, "run_times": ["a search for a fragment's layers with the learned potential PET-MAD (113 atoms): 2,237 s on 16 vCPUs (AMD EPYC).", "anneals by molecular dynamics, and relaxations with a learned potential, and not DFT (105 atoms): 147 s on one shared H100.", "relaxations with a learned potential, and not DFT (105 atoms): 1 s on one shared H100.", "rev-vdW-DF2 relaxation of a slab in our DFT code, 5 runs (105 atoms): 83 to 155 s each on 16 vCPUs (AMD EPYC, Intel Xeon).", "rev-vdW-DF2 single point on a slab in our DFT code, with a search for lower electronic states, 5 runs (105 atoms): 18 to 769 s each on 16 vCPUs (AMD EPYC, Intel Xeon).", "a search for a fragment's poses with the learned potential PET-MAD (110 atoms): 1,194 s on 16 vCPUs (Intel Xeon).", "a search for a step's saddles with the learned potential PET-MAD (110 atoms): 1,812 s on 16 vCPUs (Intel Xeon).", "rev-vdW-DF2 search for a saddle and its ends in our DFT code, with the learned potential PET-MAD choosing the steps (110 atoms): 2,500 s on 16 vCPUs (AMD EPYC).", "r²SCAN+rVV10 single point on a slab in our DFT code, with a search for lower electronic states, 2 runs (105 atoms): 304 to 321 s each on 16 vCPUs (Intel Xeon).", "optB88-vdW single point on a slab in our DFT code, with a search for lower electronic states, 2 runs (105 atoms): 37 to 60 s each on 16 vCPUs (AMD EPYC).", "RPBE single point on a slab in our DFT code, with a search for lower electronic states, 2 runs (105 atoms): 37 to 45 s each on 16 vCPUs (AMD EPYC, Intel Xeon).", "rev-vdW-DF2 single point on a slab in our DFT code, with a search for lower electronic states (110 atoms): 551 s on 32 vCPUs (Intel Xeon).", "r²SCAN+rVV10 single point on a slab in our DFT code, with a search for lower electronic states (110 atoms): 538 s on 32 vCPUs (Intel Xeon).", "optB88-vdW single point on a slab in our DFT code, with a search for lower electronic states (110 atoms): 261 s on 32 vCPUs (Intel Xeon).", "RPBE single point on a slab in our DFT code, with a search for lower electronic states (110 atoms): 328 s on 32 vCPUs (Intel Xeon).", "rev-vdW-DF2 force constants of an adsorbate by finite differences in our DFT code (110 atoms): 1,999 s on 16 vCPUs (Intel Xeon)."]}